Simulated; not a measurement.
{"formula": "FeNbMoO6", "space_group": "P4_2nm", "property": "refractive index and optical absorption", "method": {"name": "r²SCAN+U by independent particles, moved to HSE06's gap, without excitons, local fields, phonons or spin–orbit coupling", "program": "dft", "known_error": "We have no test on magnets, and in our tests on 54 other crystals with direct gaps over 1.2 eV, it missed the refractive index measured below the gap by 3% on average."}, "notes": ["In a magnet one shift for all transitions is crude, and those within an ion's own shell, which colour many such crystals, are missing.", "The onsets share the error of HSE06's gap. In our tests on 44 magnetic insulators of 3d metals, HSE06 missed the measured gap, mostly an edge of absorption, by 0.7 eV on average, and was usually too wide.", "The remaining notes are on the crystal's structure and ground state.", "The gap in r²SCAN+U may be too narrow, but a U on Mo or W can also open a gap in a crystal that is really a metal.", "r²SCAN+U can choose the wrong magnetic order, or give one to a crystal that really has none."], "caution": "Some of these results are doubtful; see the notes after them.", "structure": {"cell": {"a": 4.683, "c": 9.362}, "sites": [["Fe", "2a", 0, 0, 0], ["Nb", "2a", 0, 0, 0.3382], ["Mo", "2a", 0, 0, 0.6652], ["O", "4c", 0.1934, 0.1934, 0.497], ["O", "4c", 0.2077, 0.2077, 0.8201], ["O", "4c", 0.2151, 0.2151, 0.1766]], "relaxed_in": "r²SCAN+U (U = 2.5 eV on Fe and 2.7 eV on Mo)", "starting_structure": "a calculated one from the Alexandria database"}, "values": {"refractive_index_at_long_wavelengths": 2.57, "electronic_permittivity": 6.59, "refractive_index_at_589_nm": 2.86, "refractive_index_at_589_nm_by_polarisation": {"across c": 2.91, "along c": 2.76}, "birefringence_at_long_wavelengths": 0.101, "birefringence_at_589_nm": 0.148, "abbe_number": null, "onset_of_direct_absorption_at_1_per_μm_eV": 1.73, "onset_above_band_gap_eV": 0.34, "onset_of_direct_absorption_at_10_per_μm_eV": 2.69, "direct_absorption_at_589_nm_per_μm": 1.3, "efficiency_of_an_ideal_solar_cell_0.5_μm_thick_by_direct_absorption_percent": 22.3}, "ground_state": {"method": "r²SCAN+U", "program": "dft", "energy_above_hull_meV_per_atom": 56, "magnetic_order": "antiferromagnetic"}, "notes_on_the_results": {"notes": ["Every transition is moved up by 0.45 eV, which makes the least direct gap 1.39 eV, as in HSE06. That is also its band gap.", "The transition across r²SCAN+U's least direct gap is forbidden or nearly so: its Kane energy 2|p|²/m is under 0.01 eV. The first transition at that point whose mean Kane energy is 1 eV or more lies 2.59 eV higher.", "Direct absorption that is under 1 per μm, but can still matter in a thick piece, begins at the least direct gap of 1.39 eV.", "Some polarisation reaches 1 per μm at 1.49 eV, and at 1.98 eV all of them do, a spread of 0.49 eV. By axis, it is first reached at 1.98 eV across c and 1.49 eV along c. In between, the strongest absorption falls back to 0.85 per μm, at 1.94 eV.", "Up to 8 eV, the mean ε₂, smoothed by 0.1 eV, has peaks of 4.5 at 2.9 eV, 7.2 at 4.0 eV, 6.9 at 4.6 eV and 6.9 at 5.7 eV.", "Light of 589 nm lies above the direct gap, so the index there is the real part of a complex one, which we haven't tested and which can change fast with the wavelength. The mean index rises by 0.3167 from 656 to 486 nm, for an Abbe number of 5.9, which doesn't count, since the crystal absorbs at or near those wavelengths.", "Sunlight (AM1.5G) offers 33.3 mA/cm² above the band gap of 1.39 eV, of which a film 500 nm thick on a mirror, with no reflection at its front, absorbs 22.4. With only the radiative loss of a perfect absorber with that gap, a film's efficiency would be 22.3%.", "HSE06 can hold up moments and open a false gap in a compound of a 4d or 5d metal that is really a metal, as many ruthenates and molybdates are."]}, "run_times": {"this_property": ["HSE06 single point with band energies, 2 runs (36 atoms, 32 k-points, bands at 4 k-points, spin-polarised): 92 to 96 s each on 32 vCPUs (AMD EPYC).", "PBEsol+U single point, 2 runs (36 atoms, 9 k-points, spin-polarised): 14 to 20 s each on 4 vCPUs (AMD EPYC).", "PBEsol+U search for the lowest filling of the orbitals (36 atoms, 9 k-points, spin-polarised, light settings): 65 s on 4 vCPUs (AMD EPYC).", "r²SCAN+U single point with independent-particle optics (36 atoms, 100 k-points, 50-point k-mesh for the optics, 313 bands, k·p interpolation between the k-points, spin-polarised): 2.3 min on 16 vCPUs (AMD EPYC).", "r²SCAN+U single point with independent-particle optics (36 atoms, 100 k-points, 1 k-point for the optics, 105 empty bands, spin-polarised): 2.0 min on 16 vCPUs (AMD EPYC).", "Together these used 2.9 vCPU-hours."]}}